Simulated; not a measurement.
{"formula": "Ba3RhAg", "space_group": "P2_1/m", "property": "electric field gradients and quadrupole couplings", "method": {"name": "r²SCAN", "program": "dft", "known_error": "In our tests on 74 crystals, 83 quadrupole couplings of various elements lay typically 10% from the measured ones, and within 25% four times in five, though small ones can be far off."}, "notes": ["The gradients are for atoms at rest. Vzz is the tensor's principal value of largest size. A coupling is the size of eQVzz/h, for the isotope's tabulated quadrupole moment Q (Stone, IAEA, INDC(NDS)-0833, 2021). A site's number counts its element's sites in the structure's order."], "caution": "Some of these results are doubtful; see the notes after them.", "structure": {"cell": {"a": 9.228, "b": 4.522, "c": 9.776, "beta": 101.88}, "sites": [["Ba", "2e", 0.0659, 0.25, 0.3381], ["Ba", "2e", 0.2539, 0.25, 0.9626], ["Ba", "2e", 0.6135, 0.25, 0.3655], ["Rh", "2e", 0.1798, 0.25, 0.68], ["Ag", "2e", 0.6718, 0.25, 0.7533]], "relaxed_in": "r²SCAN", "starting_structure": "a calculated one from the Alexandria database"}, "values": {"sites": {"Ba1": {"Vzz_1e21_V_per_m2": 2.83, "asymmetry": 0.26, "Vzz_axis": "towards a neighbouring Rh", "isotope": "137Ba", "quadrupole_coupling_size_MHz": 16.1, "highest_NQR_line_MHz": 8.16}, "Ba2": {"Vzz_1e21_V_per_m2": 1.89, "asymmetry": 0.42, "Vzz_axis": "towards a neighbouring Rh", "isotope": "137Ba", "quadrupole_coupling_size_MHz": 10.8, "highest_NQR_line_MHz": 5.54}, "Ba3": {"Vzz_1e21_V_per_m2": 4.19, "asymmetry": 0.25, "Vzz_axis": "at 70° to its shortest bond (to Rh)", "isotope": "137Ba", "quadrupole_coupling_size_MHz": 23.9, "highest_NQR_line_MHz": 12.1}, "Rh": {"Vzz_1e21_V_per_m2": 3.23, "asymmetry": 0.58}, "Ag": {"Vzz_1e21_V_per_m2": 2.71, "asymmetry": 0.81}}}, "ground_state": {"method": "r²SCAN", "program": "dft", "energy_above_hull_meV_per_atom": 38, "magnetic_order": "none"}, "notes_on_the_results": {"notes": ["At Rh and Ag, a coarser mesh of k-points may change the gradient by up to a quarter, or by 0.04 × 10²¹ V/m² where it is small.", "Where the asymmetry is near 1, Vzz's sign and axis say little."]}, "run_times": {"this_property": ["r²SCAN single point with electric field gradients, 2 runs (10 atoms): 29 s (480 k-points) and 46 s (972 k-points) on 16 vCPUs (AMD EPYC)."]}}